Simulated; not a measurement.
{"formula": "SrCa3GeSi3", "space_group": "Pmm2", "property": "Bader charges", "method": {"name": "r²SCAN, with Bader's analysis of the density", "program": "our DFT code", "known_error": "In our tests on over 100 crystals, our DFT code's and VASP's mean charges of an element differed by 0.01 e in the median, and by about 0.3 e at most, in perchlorates, where our DFT code's match a calculation with all the electrons."}, "notes": ["Sites are numbered by element in the order of the structure's list, and are given only where an element's atoms differ by 0.05 e or more.", "A Bader charge is not an oxidation state: in a salt it's usually smaller, and in an alloy it also counts how the atoms share the space.", "Our own script averages the atoms' charges, and gives any maximum of the density on a bond between two like atoms of a non-metal or metalloid to those atoms.", "Electrons between the atoms, as in an electride, count as an atom's unless the density has a maximum there."], "structure": {"cell": {"a": 3.964, "b": 4.612, "c": 10.931}, "sites": [["Sr", "1a", 0, 0, 0], ["Ca", "1b", 0, 0.5, 0.4981], ["Ca", "1c", 0.5, 0, 0.7168], ["Ca", "1d", 0.5, 0.5, 0.2303], ["Ge", "1d", 0.5, 0.5, 0.9206], ["Si", "1a", 0, 0, 0.2964], ["Si", "1b", 0, 0.5, 0.7803], ["Si", "1c", 0.5, 0, 0.4304]], "relaxed_in": "r²SCAN", "starting_structure": "a calculated one, made by putting other elements into a structure from the Materials Project or the Crystallography Open Database and relaxing it with the learned potential PET-OMat"}, "values": {"mean_charges_e": {"Sr": 1.28, "Ca": 1.34, "Ge": -1.38, "Si": -1.3}, "charges_of_unlike_sites_e": {"Si1": -1.36, "Si2": -1.22, "Si3": -1.34}, "mean_basin_volumes_Å3": {"Sr": 20.5, "Ca": 15.4, "Ge": 33.3, "Si": 33.3}}, "ground_state": {"method": "r²SCAN", "program": "our DFT code", "energy_above_hull_meV_per_atom": 19, "magnetic_order": "none"}, "run_times": {"this_property": ["Our DFT code, r²SCAN single point with Bader charges (8 atoms, 432 k-points): 24 s on 4 vCPUs (AMD EPYC)."]}}